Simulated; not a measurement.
{"title": "CHF₃ breaking its C–F bond, on bare tetragonal SrTiO₃(001), SrO-ended", "sort": "an etchant's dissociation", "process": "chemical etching, by neutral molecules or atoms in a vacuum, with no ions, light or solvent", "equation": "the surface + CHF₃(g) → CHF₂ (on 1 O and 2 Sr) + F (on 4 Sr and 1 Ti), with the surface's Ti57–O89, Sr81–O89 and Sr86–O89 parted, where F99 has taken O89's site, where C97–F100 is stretched by over a fifth", "notation": "A star marks an atom that is bound to the rest of the solid, a dot a dangling bond, and (g) one molecule or atom in the gas.", "surface": "bare tetragonal SrTiO₃(001), SrO-ended.", "molecules": ["CHF₃, trifluoromethane"], "series": [{"series": "A molecule breaks one of its bonds on a bare surface (the surface: bare tetragonal SrTiO₃(001), SrO-ended)", "what_changes": "the etchant", "here": "CHF₃"}, {"series": "A molecule breaks one of its bonds on a bare surface (the etchant: CHF₃)", "what_changes": "the surface and its site", "here": "bare tetragonal SrTiO₃(001), SrO-ended"}], "method": {"slab": "The slab was cut from the bulk crystal, with 5 planes, of which the lowest 2 are held. Its back is bare and relaxed. For this record DFT relaxed all but the 40 held atoms of the slab's 96 (Sr₂₄Ti₁₆O₅₆), in a periodic cell of 11.00 by 11.00 Å at 90° (1.21 nm²) that is 25 Å high.", "dft": "Plane-wave PAW DFT, with a cutoff of 570 eV (around which the plane waves fade out), a 2×2 mesh of k-points shifted from Γ by 0.5 and 0.5 of a step, Gaussian smearing of 0.01 eV and a dipole correction. Each gas is one molecule in a box, at the same cutoff. Structures were converged on r²SCAN+rVV10's own forces, to 0.03 eV/Å unless a doubt says otherwise, by our optimiser, in which a learned potential only chooses the next point. Each energy is then a single point with a search for lower electronic states, magnetic ones included. The values in HSE06-D3(BJ), rev-vdW-DF2, RPBE and ωB97M-V are such single points on r²SCAN+rVV10's structures, and not those methods' own minima or saddles. RPBE has no dispersion term, so can put a state that dispersion binds, as it does a large adsorbed molecule, far too high.", "search": "Paths were searched with the potential PET-MAD (PET-MAD-S 1.6, learned from r²SCAN without spin), with D3(BJ) added. From 1 choice of reacting atoms it relaxed 240 poses with the bonds half made, tried to climb from 0 of them to saddles, and drove the bonds from 78 other starts, and found 0 paths. A path, or another reaction altogether, may exist. Beside those counts, a second search from 20 new starts, with another learned potential, offered DFT no further path. The lowest product was sought from poses of the whole gas, and then by 626 relaxations in another learned potential, with the fragments set down at random sites or as in like cases' products. DFT relaxed 3 of the forms that those searches gave. The times that are listed leave out those searches' runs on the potentials.", "zero_point_terms": "They are harmonic, from the vibrations of 11 atoms at and around the reacting bonds, with all the others held."}, "known_errors": ["This sort of step hasn't been checked against measurements. Where 17 saddles from the same search were set against experiments, mostly for small molecules on silicon and metals, r²SCAN+rVV10's energy from the gas was off by 0.38 eV on average (70% of their mean size), and too low in 16.", "In a random 44 steps with a whole barrier, a harder search from another seed moved that by a mean 0.04 eV (3%), and lowered no highest saddle by over 0.05 eV, but in two it found only a barrier 0.3 or 0.5 eV (5 or 48%) higher. Of eight with a partial or stray path, it lowered one by 1.05 eV (75% of those barriers' mean). Of 11 with no barrier, it gave a saddle in one. ", "Energies are electronic ones, extrapolated to no smearing, with no zero-point, thermal or entropy terms and no spin–orbit coupling. They hold for this slab and coverage, and the slab's size wasn't varied for this case."], "doubts": ["This slab is the plain cut of the crystal's low-temperature form, and leaves out any reconstruction of the real face."], "reacting_bonds": {"mechanism_searched": "One C–F bond parts. The halves were drawn towards open atoms of the surface, but are free to end anywhere, or to part further.", "where_the_product's_search_began": "with F drawn to Sr and C to O", "bonds_to_break": ["F99–C97"], "pairs_that_the_search_drew_together": ["Sr81–F99", "O89–C97"]}, "outcome": "No path for this step was found, so the barrier is unknown. The search ended thus: “The search with the potential found no path.” The product is the lowest that a separate search with the potential found, relaxed by DFT. That was the first search's, and one with just the named bonds changed was then found. The lowest product found with no other bond of the gas parted, no halogen in an anion's site and no new bond between anions is CHF₂ (on 1 O and 2 Sr) + F (on 2 Sr).", "values": [{"quantity": "barrier", "definition": "No path was found.", "eV": null}, {"quantity": "reaction energy", "definition": "The energy of the surface after the step less that of the reactants apart. It's negative where the step releases energy.", "eV": {"r²SCAN+rVV10": -3.21, "HSE06-D3(BJ)": -2.97, "rev-vdW-DF2": -3.04, "RPBE": -2.73, "ωB97M-V": -3.13}, "agreement": "The slab's 4 methods with dispersion agree on the sign, and span 0.24 eV, or 7% of r²SCAN+rVV10's value. RPBE, without dispersion, has the same sign as r²SCAN+rVV10.", "zero_point_term_to_add_eV": {"r²SCAN+rVV10": -0.02}}, {"quantity": "reaction energy to the lowest product found, with no further reaction", "definition": "The energy of the same bond's splitting, to the lowest product of a separate search over sites and conformers, which a learned potential proposed and DFT relaxed. No path to that product was calculated. This case's series take this value. In it C97 is bonded to H98, O89, F100, F101, Sr86 and Sr83; F99 is bonded to Sr85 and Sr81. The lowest product also has Ti57–O89 parted, which its energy includes. The first search's own product is lower, but has reacted further.", "eV": {"r²SCAN+rVV10": -2.89, "HSE06-D3(BJ)": -2.82, "rev-vdW-DF2": -2.76, "RPBE": -2.48, "ωB97M-V": -2.88}, "agreement": "The slab's 4 methods with dispersion agree on the sign, and span 0.13 eV, or 4% of r²SCAN+rVV10's value. RPBE, without dispersion, has the same sign as r²SCAN+rVV10."}], "states": {"about": "All of these are r²SCAN+rVV10's, unless a key names another method. An atom's number is its place in the cell, and a bonded neighbour is any atom within about 1.3 times the sum of the covalent radii, which at a saddle can be a mere contact. Energies count from the surface before the step, with any arriving gas far away. Stiff vibrations are the harmonic ones above 1300 cm⁻¹, of the atoms around the reacting bonds alone. A slab's gap and edges are those of the whole thin slab at its k-points, surface states and underside included, so they aren't the material's own. Those points omit Γ, so they can overstate even the slab's gap, and serve only to compare states. Where a molecule has no bound empty level, its LUMO is a state of its box. The dipole is the whole cell's, and is positive where its positive end is on top.", "in_order": [{"state": "the surface before the step", "is": "a minimum", "bonded_neighbours_Å": {"Sr81": "8 O at 2.56 to 2.76", "O89": "Ti57 1.92, Sr83 2.75, Sr86 2.76, Sr85 2.76, Sr81 2.76"}, "bader_charges_e": {"Sr81": 1.61, "O89": -1.39}, "gap_eV": {"r²SCAN+rVV10": 2.74, "HSE06-D3(BJ)": 3.88}, "band_edges_from_the_vacuum_eV": {"r²SCAN+rVV10": {"highest_filled": -4.13, "lowest_empty": -1.4}, "HSE06-D3(BJ)": {"highest_filled": -4.77, "lowest_empty": -0.89}}, "dipole_e_Å": 0.0}, {"state": "the arriving gas", "is": "a molecule of CHF₃", "lengths_Å": {"F99–C97": 1.34}, "stiff_vibrations_per_cm": [1378, 1383, 3103], "bonded_neighbours_Å": {"C97": "H98 1.09, F100 1.34, F99 1.34, F101 1.34", "F99": "C97 1.34"}, "bader_charges_e": {"C97": 1.93, "F99": -0.67}, "homo_lumo_gap_eV": {"r²SCAN+rVV10": 9.86, "HSE06-D3(BJ)": 10.66}}, {"state": "the surface after the step", "is": "a minimum", "energy_eV": -3.21, "lengths_Å": {"F99–C97": 2.78, "Sr81–F99": 2.49, "O89–C97": 1.24}, "stiff_vibrations_per_cm": [1353, 1540, 3038], "bonded_neighbours_Å": {"Sr81": "F99 2.49, O66 2.53, O69 2.59, O77 2.69, O91 2.70, O93 2.71, O94 2.77, O74 2.85", "O89": "C97 1.24, Sr85 2.72, Sr83 2.73", "C97": "H98 1.09, O89 1.24, F101 1.40, F100 1.62, Sr83 3.27", "F99": "Ti57 2.09, Sr81 2.49, Sr86 2.69, Sr85 2.82, Sr83 3.10"}, "bader_charges_e": {"Sr81": 1.63, "O89": -1.34, "C97": 1.75, "F99": -0.84, "sum over the atoms from the gas": -0.41}, "gap_eV": {"r²SCAN+rVV10": 2.74, "HSE06-D3(BJ)": 3.88}, "band_edges_from_the_vacuum_eV": {"r²SCAN+rVV10": {"highest_filled": -4.76, "lowest_empty": -2.03}, "HSE06-D3(BJ)": {"highest_filled": -5.42, "lowest_empty": -1.54}}, "dipole_e_Å": -0.44, "other_bonds_since_the_reactants": "Ti57–F99, Sr83–C97, Sr83–F99, Sr83–F100, Sr85–F99, Sr86–F99 and Sr86–F100 formed, and Ti57–O89, Sr81–O89 and Sr86–O89 parted"}]}, "structures": {"about": "Positions in Å of the reacting groups and the atoms that hold them, with the vacuum along +z. The minima and saddles are r²SCAN+rVV10's. The slab is periodic in its plane, so two bonded atoms may be printed a cell apart.", "the surface before the step": "Ti57 11.00 0.00 11.92; Sr81 13.75 0.00 13.64; Sr83 8.25 0.00 13.64; Sr85 11.00 2.75 13.64; Sr86 11.00 -2.75 13.64; O89 11.00 0.00 13.83", "the surface after the step": "Ti57 11.02 0.01 11.76; Sr81 13.83 0.02 13.68; Sr83 8.24 0.06 13.82; Sr85 10.99 2.76 13.80; Sr86 10.98 -2.70 13.75; O89 9.85 1.19 15.71; C97 10.28 0.23 16.37; H98 9.90 0.00 17.37; F99 11.34 -0.04 13.82; F100 9.85 -1.16 15.67; F101 11.67 0.07 16.43"}, "run_times": ["search for the step's paths with the learned potential PET-MAD and D3(BJ), 2 runs (101 atoms): 7,133 to 11,506 s each on 16 vCPUs (AMD EPYC, Intel Xeon).", "starts for a second search with the learned potential PET-MAD and D3(BJ), 2 runs (101 atoms): 432 to 500 s each on 8 vCPUs (AMD EPYC).", "searches for saddles and their ends with a learned potential, and not DFT, 2 runs (101 atoms): 139 to 265 s each on one shared H100.", "search for the lowest product with the learned potential PET-MAD and D3(BJ) (101 atoms): 744 s on 16 vCPUs (AMD EPYC).", "r²SCAN+rVV10 relaxation, with the learned potential PET-MAD choosing the steps, 4 runs (96 to 101 atoms): 88 to 313 s each on 16 vCPUs (AMD EPYC 9755, Intel Xeon, Intel Xeon 6975P-C, Intel Xeon Platinum 8375C).", "r²SCAN+rVV10 single point, with a search for lower electronic states, 4 runs (96 to 101 atoms): 218 to 438 s each on 16 vCPUs (AMD EPYC, AMD EPYC 9755, Intel Xeon 6975P-C).", "r²SCAN+rVV10 relaxation of a molecule in the DFT code, with the learned potential PET-MAD choosing the steps (5 atoms): 20 s on 8 vCPUs (AMD EPYC).", "r²SCAN+rVV10 single point of a molecule in the DFT code, with a search for lower electronic states (5 atoms): 22 s on 8 vCPUs (AMD EPYC).", "rev-vdW-DF2 single point, with a search for lower electronic states, 3 runs (96 to 101 atoms): 112 to 181 s each on 16 vCPUs (AMD EPYC, Intel Xeon 6975P-C).", "RPBE single point, with a search for lower electronic states, 3 runs (96 to 101 atoms): 116 to 307 s each on 16 vCPUs (AMD EPYC, Intel Xeon, Intel Xeon 6975P-C).", "HSE06-D3(BJ) single point, with a search for lower electronic states (101 atoms): 30 s on one H100.", "ωB97M-V single point, with a search for lower electronic states, 2 runs (101 atoms): 92 to 97 s each on one H100.", "rev-vdW-DF2 single point of a molecule in the DFT code, with a search for lower electronic states (5 atoms): 11 s on 8 vCPUs (AMD EPYC).", "RPBE single point of a molecule in the DFT code, with a search for lower electronic states (5 atoms): 7 s on 8 vCPUs (AMD EPYC).", "HSE06-D3(BJ) single point of a molecule in the DFT code, with a search for lower electronic states (5 atoms): 18 s on 8 vCPUs (AMD EPYC).", "ωB97M-V single point of a molecule in the DFT code, with a search for lower electronic states (5 atoms): 46 s on 8 vCPUs (AMD EPYC).", "HSE06-D3(BJ) single point, with a search for lower electronic states, 2 runs (96 to 101 atoms): 1,374 to 2,995 s each on 16 vCPUs (AMD EPYC, Intel Xeon).", "a run of the DFT code that needed more memory, 2 runs (96 to 101 atoms): 3,159 to 5,654 s each on 16 vCPUs (AMD EPYC, Intel Xeon).", "ωB97M-V single point, with a search for lower electronic states (96 atoms): 2,396 s on 32 vCPUs (Intel Xeon).", "r²SCAN+rVV10 force constants by finite differences in the DFT code, 2 runs (96 to 101 atoms): 806 to 1,086 s each on 16 vCPUs (AMD EPYC, AMD EPYC 9755).", "r²SCAN+rVV10 force constants by finite differences in the DFT code (5 atoms): 59 s on 8 vCPUs (AMD EPYC)."]}